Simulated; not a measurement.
{"formula": "Ga2CrMoO6", "space_group": "C2/c", "property": "magnetic ordering temperature, exchange couplings and magnons", "method": {"name": "r²SCAN+U (U = 1 eV on Cr and 2.7 eV on Mo) fit to collinear orders' energies, with a classical Monte Carlo", "program": "The DFT code and UppASD 6.0.2", "known_error": "On oxides and fluorides with a U it was mostly too low, and came within a quarter of the measured ordering temperature for 7 of 9 in our first test but only 1 of 11 in a second, where it gave 0.1 to 2 times the measured one, and it was far too high for a ferromagnetic iodide."}, "notes": ["These values belong to the calculated collinear order, which may well not be the real one, and another order would have others.", "The couplings are from the energies of collinear orders, with the relaxed crystal held. 25 runs were made, in cells of up to 40 atoms. The k-meshes have 24 to 48 points.", "The Curie–Weiss temperature is much rougher than an ordering temperature, and can have the wrong sign where couplings compete.", "A coupling's neighbours are the number of such pairs that an atom of its first site has, on average.", "With the same couplings, quantum spins S would have mean-field and Curie–Weiss temperatures (S + 1)/S times as large as these classical ones.", "With a U the couplings and magnons may still be too strong. Classical spins order too low, which can hide that in the temperature.", "The remaining notes are on the crystal's structure and ground state.", "The gap in r²SCAN+U may be too narrow, but a U on Mo or W can also open a gap in a crystal that is really a metal.", "r²SCAN+U can choose the wrong magnetic order, or give one to a crystal that really has none."], "caution": "Some of these results are doubtful; see the notes after them.", "structure": {"cell": {"a": 9.673, "b": 8.916, "c": 5.314, "beta": 100.68}, "sites": [["Ga", "8f", 0.1916, 0.0929, 0.3077], ["Cr", "4e", 0, 0.4093, 0.25], ["Mo", "4e", 0, 0.7653, 0.25], ["O", "8f", 0.1107, 0.4183, 0.6134], ["O", "8f", 0.1153, 0.2564, 0.1286], ["O", "8f", 0.1338, 0.0755, 0.6168]], "relaxed_in": "r²SCAN+U (U = 1 eV on Cr and 2.7 eV on Mo)", "starting_structure": "a calculated one from the Alexandria database"}, "values": {"neel_temperature_K": 16, "mean_field_temperature_K": 87, "curie_weiss_temperature_K": -94, "model_keeps_the_order": null, "magnon_bandwidth_meV": null, "mean_spins_with_what_they_induce_μB": {"Cr": 3.0, "Mo": 3.0}, "chief_couplings": [{"pair": "Cr–Mo", "distance_Å": 3.08, "neighbours": 2, "spins": "opposed", "J_meV": -8.3}, {"pair": "Cr–Mo", "distance_Å": 3.17, "neighbours": 1, "spins": "opposed", "J_meV": -4.6}, {"pair": "Cr–Mo", "distance_Å": 5.0, "neighbours": 2, "spins": "half opposed", "J_meV": -0.21}, {"pair": "Cr–Mo", "distance_Å": 5.74, "neighbours": 1, "spins": "parallel", "J_meV": -0.6}, {"pair": "Cr–Mo", "distance_Å": 5.84, "neighbours": 2, "spins": "half opposed", "J_meV": -0.19}, {"pair": "Cr–Mo", "distance_Å": 6.19, "neighbours": 2, "spins": "opposed", "J_meV": -0.23}, {"pair": "Cr–Cr", "distance_Å": 3.11, "neighbours": 2, "spins": "parallel", "J_meV": 0.9}, {"pair": "Cr–Cr", "distance_Å": 5.81, "neighbours": 2, "spins": "half opposed", "J_meV": -0.27}, {"pair": "Cr–Cr", "distance_Å": 6.58, "neighbours": 4, "spins": "half opposed", "J_meV": 0.1}, {"pair": "Mo–Mo", "distance_Å": 4.96, "neighbours": 2, "spins": "opposed", "J_meV": -0.9}, {"pair": "Mo–Mo", "distance_Å": 5.31, "neighbours": 2, "spins": "parallel", "J_meV": -0.33}, {"pair": "Mo–Mo", "distance_Å": 5.94, "neighbours": 2, "spins": "half opposed", "J_meV": -0.7}]}, "ground_state": {"method": "r²SCAN+U", "program": "dft", "energy_above_hull_meV_per_atom": 7, "magnetic_order": "antiferromagnetic", "kind_of_order_is_decided_in_this_method": null}, "notes_on_the_results": {"notes": ["They are fitted to E = −Σ J e·e over pairs of unit vectors, so a positive J favours parallel spins. There are 16 couplings, out to 6.6 Å, which take in those of longer bonds. Of the couplings, 4 are too small to tell from none, and taken as none. The fit has no separate term for one bond within that reach, at 6.58 Å, so its coupling is either missing or taken in by others. The fit misses the energies by 0.07 meV per spin, where those energies span 23 meV per spin.", "All of one atom's couplings add up to: Cr +22.8, Mo +22.2 meV. In such a sum each counts as positive where it favours this order. In the model, parallel spins lie 23 meV per spin above this order, with the structure held.", "Cooled in UppASD, the model ends in a spiral or canted state, 0.01 meV per spin below this order. That gain is 0.1% of the cooled state's energy. In that state the Mo–Mo pairs at 5.94 Å that are parallel in this order have a mean cosine of +0.02, and the Mo–Mo pairs at 5.94 Å that are opposed in this order have a mean cosine of −0.10. The gain is under twice what the fit misses its own energies by, so it doesn't show which state is really lower.", "In a classical Monte Carlo (UppASD) the cooled state orders at 16 K, against 87 K in mean field. That state isn't the collinear order that was calculated, but is nearly level with it and has no net moment either, so its temperatures are taken for the crystal's. In one direction its order has next to no stiffness, since its layers or chains are hardly coupled or since couplings cancel, and a lone layer or chain of such spins never quite orders. So the Monte Carlo's figure is only an estimate: the temperature at which the order spreads across the finite sample that was simulated, or across one of its layers. Whether and where the real crystal orders would depend on its anisotropy and on quantum fluctuations, which are left out.", "The remaining notes are on the crystal's structure and ground state.", "Whether the kind of order is decided isn't given, since it didn't pass our checks."]}, "run_times": {"this_property": ["r²SCAN+U single point, 20 runs (40 atoms, 24 k-points, spin-polarised): 12 to 30 s each on 16 vCPUs, summing to 5.5 min.", "r²SCAN+U single point, 5 runs (20 atoms, 48 k-points, spin-polarised): 19 to 33 s each on 4 vCPUs (AMD EPYC), summing to 2.2 min.", "UppASD, classical Heisenberg Monte Carlo temperature scan with the model's ground state and spin waves, 2 runs (8 spins and 68 couplings per cell, supercells of some thousands of spins): 53 s to 2.1 min each on 16 vCPUs (AMD EPYC).", "Together these used 2.4 vCPU-hours."]}}